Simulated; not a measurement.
{"formula": "Sr3Ir4Ga4", "space_group": "I-43m", "property": "phonon-limited electrical resistivity", "method": {"name": "Harmonic phonons and their coupling to the electrons by linear response in PBEsol, with spin–orbit coupling, and then the Boltzmann equation, whose result our own script scales to the converged plasma energy", "program": "dft", "known_error": "In our tests on 16 heavy metals it gave 0.6 to 1.3 times the measured resistivities, and typically 0.85 times."}, "notes": ["The mesh of phonons stands for a supercell 13 Å wide. The electrons' smearing of 0.4 eV, with which the phonons were calculated, can hide a weak charge-density wave. For the sums over the Fermi surface, the phonons and their coupling were interpolated onto a much denser mesh.", "The wire is a square one along an edge of the cubic cell, whose walls scatter every electron diffusely. Wires in other directions may differ: in our two tests on cubic metals, they gave up to 7% more in NiAl, and about twice as much in ReO₃.", "It's in PBEsol since the DFT code's linear response in r²SCAN doesn't take spin–orbit coupling."], "caution": "Some of these results are doubtful; see the notes after them.", "values": {"resistivity_300K_microohm_cm": 120, "resistivity_rise_300K_percent_per_K": 0.35, "resistivity_77K_microohm_cm": 22, "resistivity_of_8nm_wire_along_best_of_three_axes_300K_microohm_cm": 160, "current_weighted_mean_free_path_300K_nm": 3.0, "drude_lifetime_300K_fs": 9.2, "electronic_thermal_conductivity_by_wiedemann_franz_300K_W_per_m_K": 6.3, "plasma_energy_eV": 2.1, "root_mean_square_fermi_speed_1e6_m_per_s": 0.23, "states_of_both_spins_at_fermi_level_per_eV_per_atom": 0.66, "electron_phonon_coupling_lambda": null, "transport_electron_phonon_coupling": 0.49, "phonon_energy_below_which_half_of_the_transport_coupling_lies_meV": 13, "phonon_energy_below_which_half_of_the_resistivity_at_77K_lies_meV": 11}, "structure": {"cell": {"a": 7.75}, "sites": [["Sr", "6b", 0, 0.5, 0.5], ["Ir", "8c", 0.1279, 0.1279, 0.1279], ["Ga", "8c", 0.3086, 0.3086, 0.3086]], "relaxed_in": "r²SCAN", "starting_structure": "a calculated one from the Materials Project"}, "ground_state": {"method": "r²SCAN", "program": "dft", "energy_above_hull_meV_per_atom": 6, "magnetic_order": "none"}, "notes_on_the_results": {"notes": ["A separate calculation in r²SCAN, without spin–orbit coupling, gave 78 μΩ cm at 300 K, so either value may be well off.", "The values aren't for the structure given, but for the one to which it relaxes again in PBEsol without spin–orbit coupling, where its volume is 1.4% smaller.", "The density of states is averaged over much less than 0.1 eV, and a mean over that range differs from it.", "In μΩ cm, the resistivity is 1207 times the transport coupling, λ_tr, over the square of the plasma energy in eV, times 0.98 for how fully 300 K excites the phonons, and times 0.92 for the rest: the current favours the states that scatter least, and the bands change within kT of the Fermi level. The rise with temperature and the value at 77 K are by Ziman's formula, which at 77 K lay 10 to 80% above the full Boltzmann equation in our tests.", "The mean free path isn't scaled to the converged plasma energy, and its convergence with the mesh for the Fermi surface wasn't checked. With an eighth of the points on the mesh for the Fermi surface, the resistivity comes out 15% lower, and the wire's differs by under 1%. That is usually mostly the coarser mesh's own error, and no error bar. The density of states on the mesh for the Fermi surface is 4% below the converged one, so λ is probably about as much too low. The figure that is given for the states at the Fermi level is the converged one, and not the mesh's. The phonons' own mesh wasn't refined.", "λ comes out at 0.49, but isn't among the values, since it isn't shown to be converged with the meshes.", "The calculation of its superconductivity also tried meshes that this one didn't, and came to λ = 0.52."]}, "run_times": {"this_property": ["PBEsol single point, 2 runs (11 atoms): 10 s (4×4×4 k-mesh) and 20 s (8×8×8 k-mesh) on 4 vCPUs (AMD EPYC).", "PBEsol relaxation (11 atoms, 6×6×6 k-mesh, 4 steps): 16 s on 4 vCPUs (AMD EPYC).", "PBEsol+SOC DFPT electron–phonon coupling with its ground state, Boltzmann resistivity and Eliashberg equations (11 atoms, 4×4×4 k-mesh, 2×2×2 q-mesh, 12×12×12 fine k- and q-mesh): 5.1 h on 60 vCPUs (Intel Xeon).", "Together these used 306 vCPU-hours."]}}